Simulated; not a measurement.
{"formula": "CuGa3P2Se2", "space_group": "P-4m2", "property": "core-level binding energy in X-ray photoemission", "of": {"line": "P 2p3/2"}, "method": {"name": "HSE06 without the valence electrons' spin–orbit coupling, with a core electron taken out of one atom in a supercell of 64 atoms, and the valence electrons relaxed (ΔSCF)", "program": "dft", "known_error": "In our tests without moments, this calculation in HSE06 missed 25 measured lines of B to Ti by 0.45 eV on average, mostly on the low side."}, "notes": ["The hole leaves the supercell charged. The DFT code adds 0.20 eV for its periodic images, with the electrons' permittivity of 9.3 to 9.7 that it gives in r²SCAN.", "Counted from the valence band's top, an energy tells as much of that top as of the atom's charge, and a spectrum that is counted from the Fermi level would lie higher.", "The energies are the calculation's own, with no measured line to set their scale. In the supercell, the DFT code's search for a lower state of the electrons was off. Satellites, vibrations and surfaces are left out.", "The remaining notes are on the crystal's structure and ground state.", "r²SCAN puts Cu's and Ag's filled d levels too high, so such a compound's gap is typically 0.6 to 1.1 eV too narrow, and can close."], "structure": {"cell": {"a": 3.884, "c": 11.143}, "sites": [["Cu", "1a", 0, 0, 0], ["Ga", "1d", 0, 0, 0.5], ["Ga", "2f", 0.5, 0.5, 0.2578], ["P", "2g", 0, 0.5, 0.3783], ["Se", "2g", 0, 0.5, 0.8745]], "relaxed_in": "r²SCAN", "starting_structure": "a calculated one, made by putting other elements into a structure from the Materials Project or the Crystallography Open Database and relaxing it with the learned potential PET-OMat"}, "values": {"binding_energy_from_the_valence_band_top_eV": 128.61, "counted_from": "the valence band's top"}, "ground_state": {"method": "r²SCAN", "program": "dft", "energy_above_hull_meV_per_atom": 8, "magnetic_order": "none"}, "notes_on_the_results": {"notes": ["The same calculation in plain r²SCAN gives 130.95 eV. Part of that difference is the core's own, and alike in all of the element's crystals."]}, "run_times": {"this_property": ["HSE06 single point (8 atoms, 64 k-points): 17 s on 16 vCPUs (AMD EPYC).", "r²SCAN DFPT permittivity and Born charges with their ground state (8 atoms, 196 k-points, further k-points of its own for the field's response): 40 s on 16 vCPUs (AMD EPYC).", "pydefect, image-charge correction: 2 s on 4 vCPUs (Intel Xeon).", "HSE06 ΔSCF core-level binding energy from a ground state and a spin-polarised core-hole run (64 atoms, 8 k-points): 50 min on 32 vCPUs (Intel Xeon).", "r²SCAN single point (8 atoms, 64 k-points): 10 s on 4 vCPUs (AMD EPYC).", "r²SCAN ΔSCF core-level binding energy from a ground state and a spin-polarised core-hole run (64 atoms, 8 k-points): 3.1 min on 16 vCPUs (AMD EPYC).", "Together these used 28 vCPU-hours."]}}